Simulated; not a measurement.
{"formula": "LiBa2AgP2", "space_group": "P-6m2", "property": "band gap", "method": {"name": "HSE06, without phonons or spin–orbit coupling, but for the values that name the coupling", "program": "dft", "known_error": "In our tests on 80 compounds of Cu or Ag, HSE06 missed the measured gap by 0.35 eV on average, and was usually too narrow."}, "structure": {"cell": {"a": 4.489, "c": 8.775}, "sites": [["Li", "1a", 0, 0, 0], ["Ba", "2h", "1/3", "2/3", 0.2485], ["Ag", "1f", "2/3", "1/3", 0.5], ["P", "1b", 0, 0, 0.5], ["P", "1e", "2/3", "1/3", 0]], "relaxed_in": "r²SCAN+rVV10", "starting_structure": "a calculated one from the Open Quantum Materials Database"}, "values": {"band_gap_eV": 1.13, "gap_type": "indirect", "valence_top_at": "Γ", "conduction_bottom_at": "M", "least_direct_gap_eV": 1.39, "least_direct_gap_at": "Γ", "band_gap_with_spin_orbit_eV": 1.12}, "ground_state": {"method": "r²SCAN+rVV10", "program": "dft", "energy_above_hull_meV_per_atom": 1, "band_gap_eV": 0.77, "magnetic_order": "none"}, "notes_on_the_results": {"notes": ["The gap with spin–orbit coupling is HSE06's, less the 0.01 eV that the coupling takes from the gap in r²SCAN on this structure."]}, "run_times": {"this_property": ["HSE06 single point with band energies (6 atoms, 108 k-points, bands at 2 k-points): 32 s on 16 vCPUs (Intel Xeon).", "r²SCAN single point, 2 runs (6 atoms): 7 s (75 k-points) and 11 s (405 k-points) on 4 vCPUs (Intel Xeon).", "r²SCAN single point with band energies, 2 runs (6 atoms, 196 k-points): 9 s (bands at 8 k-points) and 20 s (bands at 77 k-points) on 4 vCPUs (Intel Xeon).", "r²SCAN+SOC single point with band energies (6 atoms, 108 k-points, with a search for the band edges over many further k-points): 15 s on 16 vCPUs (Intel Xeon).", "Together these used 16 vCPU-minutes.", "Of these, the runs added for a study of the band edges with spin–orbit coupling (methods run: r²SCAN, r²SCAN+SOC) used 7.1 vCPU-minutes.", "A calculation may also rest on runs that weren't added for it."]}}